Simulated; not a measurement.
{"step": "CCO* → C2* + O*", "face": "Cu(111)", "about": "Part of a network of reactions for the thermal atomic layer deposition of Cu on itself. The slab was cut from the crystal at rev-vdW-DF2's lattice (a = 3.608 Å), and is 6.2 Å thick, with its lowest 50% of atoms held. In rev-vdW-DF2's tests of this slab with Cl, CO and an adatom, a finer k-mesh than the energies' moved an energy of adsorption by up to 0.02 eV (1.4%), a wider cell (where the site was the same) by 0.03 eV (2.2%), and more held layers by 0.04 eV (3.0%), where the percentages are of those energies' mean size.", "method": "Plane-wave PAW DFT in our DFT code. rev-vdW-DF2 made the structures and vibrations, from starts that learned potentials proposed, and r²SCAN+rVV10, optB88-vdW and RPBE are single points on those structures. optB88-vdW is close kin to rev-vdW-DF2, so their agreement shows little, and RPBE has no dispersion, so it binds large fragments too weakly. A star marks what is adsorbed. Each fragment is alone in its cell on a clean face, where a film that grows is crowded and rough. Energies are electronic, with no zero-point energy unless they say so. The slab is Cu64, with its lowest 32 atoms held, in a cell of 0.90 nm² by 22.5 Å, with a dipole correction. Its k-mesh is 2×2 shifted for structures and 4×4 shifted for energies, which are extrapolated from a Gaussian smearing of 0.2 eV. Each energy had a search for lower electronic states. rev-vdW-DF2's also tested for a magnet, and the other methods have spin only where it found one. Wavenumbers are with the slab held still, so by the reduced mass the stretch of a bond to one of its atoms is too low, by up to about half where that atom is much the lighter. Reactants and products are each at their lowest found, and apart, from runs that aren't among those timed here. Atoms count as bonded within 1.22 times the sum of their covalent radii plus 0.1 Å, and hollows of different stacking aren't told apart.", "search": "The learned potential PET-MAD began 18 scans and 40 guesses with the bonds half made, and refined the lowest, which it also tried at 24 other places. Another learned potential climbed from 32 copies of the lowest tops. DFT tried 3 of the lowest paths, and a lower one may exist. Moves between sites and conformers are taken to be faster than the step. One calculator jumped between all these structures, which is the likely cause of any warning on its trajectory's energy.", "known_errors": ["Against 15 barriers of small molecules on Ru, Rh, Ir and NiAl, derived from measurements (three are those of functionals that match molecular beams, one of them RPBE), the mean absolute error was 0.41 eV (46% of the mean size) in rev-vdW-DF2, 0.50 (55%) in r²SCAN+rVV10, 0.35 (39%) in optB88-vdW and 0.16 (18%) in RPBE. On average rev-vdW-DF2 put the 7 from the gas 0.56 eV (77%) too low, the 5 splittings on the surface 0.29 eV (31%) too low and the 3 recombinations 0.28 eV (22%) too high. In rev-vdW-DF2, 29 differences between them of over 0.2 eV (0.87 on average) were 58% off, and 86% had the right sign. So rev-vdW-DF2 missed our pass mark (0.2 eV and 25%, with differences under 50% off and 85% right in sign). RPBE met it. Trends between faces are barely tested. No measured case had a halogen, a precursor or a large ligand, or was on Mo or a silicide.", "No measured case had B, Si, P, a bare cluster or a C–C scission, and the error in an energy of formation grows with each atom.", "A random 162 steps were searched again on PET-MAD alone, about three times as hard and from another seed. In rev-vdW-DF2 its top was over 0.1 eV lower (about 14% of a typical barrier) in 24, and that much higher in 11. Only 10 of the lower ones were converged saddles that lead to the products, and those were at most 0.5 eV lower.", "As a test of the program alone, VASP made r²SCAN+rVV10 single points on the same structures for 1099 steps of smaller fragments without spin. Its barriers differed from our DFT code's by a mean 0.004 eV (0.6% of their mean size), and by at most 0.03."], "outcome": "The top is a saddle that was converged on DFT's forces, with a negative curvature along its mode. DFT relaxations from its two sides gave the structures before and after it. Those could stop at 0.05 eV/Å, so either may be a shelf and no true minimum.", "top_above_the_reactants_eV": {"rev-vdW-DF2": 3.09, "r²SCAN+rVV10": 3.01, "optB88-vdW": 3.09, "RPBE": 3.5, "range": "0.49 eV, 15% of their mean size (0.08 eV without RPBE)"}, "reaction_energy_eV": {"rev-vdW-DF2": 1.55, "r²SCAN+rVV10": 1.17, "optB88-vdW": 1.55, "RPBE": 2.01, "range": "0.84 eV, 54% of their mean size (0.38 eV without RPBE)", "signs": "agree"}, "rates": {"about": "By transition-state theory, at kT/h over the highest in free energy of the top and the two sides, with no tunnelling, diffusion or count of equivalent paths. Where two fragments meet, a constant is per site, and is to be multiplied by both coverages. The adsorbate's atoms vibrate harmonically on a rigid slab, with imaginary modes and those under 50 cm⁻¹ raised to that, which understates the entropy of what is loosely bound.", "°C": [200, 300, 400], "forward": {"rev-vdW-DF2_zero_point_change_to_the_top_eV": -0.1, "rev-vdW-DF2_prefactor_over_the_top_at_300_°C_per_s": "7.4e+11", "log10_rate_constant_per_s": {"rev-vdW-DF2": [-20.0, -14.4, -10.5], "r²SCAN+rVV10": [-19.2, -13.7, -9.9], "optB88-vdW": [-20.0, -14.4, -10.5], "RPBE": [-24.4, -18.1, -13.6], "range": [5.2, 4.4, 3.7], "range_without_RPBE": [0.8, 0.7, 0.6]}}, "backward": {"rev-vdW-DF2_zero_point_change_to_the_top_eV": -0.04, "rev-vdW-DF2_prefactor_over_the_top_at_300_°C_per_s": "1.0e+13", "log10_rate_constant_per_s": {"rev-vdW-DF2": [-3.0, -0.2, 1.8], "r²SCAN+rVV10": [-6.2, -2.8, -0.4], "optB88-vdW": [-3.0, -0.2, 1.8], "RPBE": [-2.5, 0.2, 2.1], "range": [3.7, 3.0, 2.5], "range_without_RPBE": [3.2, 2.6, 2.2]}}}, "in_rev-vdW-DF2": {"apart": {"CCO*": "C to 3 Cu", "C2*": "C to 3 Cu (×2)", "O*": "O to 3 Cu"}, "along_the_path": {"before": {"eV_against_the_top_on_the_structures_mesh": -3.08, "parting_C2–O3_Å": 1.17, "bonded": "C to 3 Cu"}, "top": {"eV_against_the_top_on_the_structures_mesh": 0.0, "parting_C2–O3_Å": 1.82, "bonded": "C to 3 Cu; C to 2 Cu; O to 3 Cu"}, "after": {"eV_against_the_top_on_the_structures_mesh": -1.11, "parting_C2–O3_Å": 3.08, "bonded": "C to 3 Cu (×2); O to 3 Cu"}}, "at_the_top": {"bonds_to_the_slab_Å": {"C1–Cu(s)": [1.94, 2.0, 2.08], "C2–Cu(s)": [1.98, 2.08], "O3–Cu(s)": [1.93, 2.03, 2.1]}, "own_bonds_Å": {"C1–C2": 1.33}, "bader_charge_e": -1.49, "bader_charges_e": {"C1": -0.48, "C2": -0.18, "O3": -0.83}, "work_function_eV": {"clean": 5.02, "with_it": 5.49}, "d_band_centre_of_the_bonded_atoms_when_clean_eV": -2.44, "largest_move_of_a_slab_atom_Å": 0.31, "wavenumbers_cm-1": "506i 182 301 333 389 390 417 498 1406", "structure_Å": "C1 0.00 0.00 1.29; C2 0.42 -1.26 1.41; O3 2.23 -1.42 1.27; Cu(s) 1.34 -0.40 -0.24; Cu(s) -0.08 1.65 0.27; Cu(s) -1.48 -0.56 0.07; Cu(s) -0.09 -2.78 0.25; Cu(s) 2.51 -2.88 0.05; Cu(s) 3.78 -0.54 0.15"}}, "run_times": ["a search for a fragment's poses with the learned potential PET-MAD (67 atoms): 396 s on 16 vCPUs (AMD EPYC).", "a search for a step's saddles with the learned potential PET-MAD (67 atoms): 647 s on 16 vCPUs (Intel Xeon).", "rev-vdW-DF2 search for a saddle and its ends in our DFT code, with the learned potential PET-MAD choosing the steps (67 atoms): 772 s on 16 vCPUs (AMD EPYC).", "rev-vdW-DF2 relaxation of a slab in our DFT code (64 atoms): 33 s on 16 vCPUs (AMD EPYC).", "rev-vdW-DF2 single point on a slab in our DFT code, with a search for lower electronic states, 3 runs (64 to 67 atoms): 61 to 444 s each on 16 vCPUs (AMD EPYC, Intel Xeon).", "r²SCAN+rVV10 single point on a slab in our DFT code, with a search for lower electronic states, 2 runs (64 to 67 atoms): 156 to 339 s each on 16 vCPUs (AMD EPYC, Intel Xeon).", "optB88-vdW single point on a slab in our DFT code, with a search for lower electronic states, 2 runs (64 to 67 atoms): 51 to 143 s each on 16 vCPUs (AMD EPYC, Intel Xeon).", "RPBE single point on a slab in our DFT code, with a search for lower electronic states, 2 runs (64 to 67 atoms): 42 to 61 s each on 16 vCPUs (AMD EPYC).", "searches for saddles and their ends with a learned potential, and not DFT (67 atoms): 20 s on one shared H100.", "rev-vdW-DF2 force constants of an adsorbate by finite differences in our DFT code (67 atoms): 194 s on 16 vCPUs (AMD EPYC)."]}